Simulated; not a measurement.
{"formula": "La2Pd4Zn3In", "space_group": "P-4m2", "property": "plasma frequency and Fermi velocity", "method": {"name": "r²SCAN", "program": "The DFT code and BoltzTraP2 26.3.1", "known_error": "In our tests on 28 metals, its plasma frequencies missed the measured ones by 13% in the median and were mostly too high, most of all in the magnets Fe and FeSn, at 1.7 and 2.6 times the measured."}, "notes": ["BoltzTraP2 interpolated the bands from 252 irreducible k-points. The sums over the Fermi surface are at 300 K, without spin–orbit coupling. The plasma frequency is Drude's, unscreened. All electrons are taken to have one mean free path λ, which isn't calculated. Correlations that make electrons heavier are left out."], "values": {"plasma_frequency_eV": 4.19, "rms_fermi_velocity_1e5_m_per_s": 5.3, "resistivity_times_mean_free_path_1e-16_ohm_m2": 15.6, "lowest_plasma_frequency_eV": 3.63, "highest_plasma_frequency_eV": 4.45, "resistivity_times_mean_free_path_along_best_axis_1e-16_ohm_m2": 13.7, "resistivity_times_mean_free_path_along_worst_axis_1e-16_ohm_m2": 22.0}, "structure": {"cell": {"a": 4.281, "c": 10.958}, "sites": [["La", "2g", 0, 0.5, 0.2402], ["Pd", "1a", 0, 0, 0], ["Pd", "1b", 0.5, 0.5, 0], ["Pd", "2g", 0, 0.5, 0.6484], ["Zn", "1c", 0.5, 0.5, 0.5], ["Zn", "2g", 0, 0.5, 0.8774], ["In", "1d", 0, 0, 0.5]], "relaxed_in": "r²SCAN", "starting_structure": "a calculated one from the Alexandria database"}, "ground_state": {"method": "r²SCAN", "program": "dft", "energy_above_hull_meV_per_atom": 46, "magnetic_order": "none"}, "notes_on_the_results": {"notes": ["The plasma frequency is 4.45 eV in the ab plane and 3.63 along c, with a root mean square of 4.19. On their own k-mesh, these sums have 0.48 states per eV and atom at the Fermi level.", "The resistivity times λ is 13.7 × 10⁻¹⁶ Ω m² in the ab plane and 22.0 along c, with a harmonic mean of 15.6."]}, "run_times": {"this_property": ["r²SCAN single point with band energies (10 atoms, 256 k-points, bands at 50 k-points): 34 s on 4 vCPUs (AMD EPYC).", "r²SCAN single point with band energies, 4 runs (10 atoms, 256 k-points): from 14 s (bands at 105 k-points) to 42 s (bands at 320 k-points) on 16 vCPUs (AMD EPYC), summing to 1.8 min.", "BoltzTraP2, band interpolation and Boltzmann transport, 3 runs (10 atoms, 10 bands): from 6 s (50 irreducible k-points) to 7 s (252 irreducible k-points) on 4 vCPUs (Intel Xeon), summing to 20 s.", "Together these used 32 vCPU-minutes."]}}